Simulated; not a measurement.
{"formula": "MoSe2", "space_group": "P6_3/mmc", "property": "an insulator's gap by GW with its levels iterated, and r²SCAN's screening held", "method": {"name": "evGW₀, starting from the crystal as relaxed in r²SCAN+rVV10", "program": "VASP 6.6.1; our DFT code", "as_run": ["evGW₀, by VASP on top of our DFT code's G₀W₀, on the structure that r²SCAN+rVV10 relaxed in our DFT code, without spin–orbit coupling or phonons. The levels in G are iterated, while the orbitals and the screening stay r²SCAN's."], "by_quantity": ["band gap, least direct gap: evGW₀"], "in_general": "The quasiparticle levels are put back into the Green's function until they reproduce themselves, while the orbitals and the screening stay r²SCAN's. That suits s and p semiconductors, and fails where r²SCAN's bands are poor. Spin–orbit coupling and phonons are left out. On nine simple solids it missed measured gaps, with phonons' effect removed, by 0.1 eV on average and 0.4 at worst. Our DFT code calculates the first step and VASP the further cycles. Our own scripts extrapolate the first step in plane waves and k-points, add the cycles' change, and interpolate onto denser bands."}, "notes": ["evGW₀, by VASP on top of our DFT code's G₀W₀, on the structure that r²SCAN+rVV10 relaxed in our DFT code, without spin–orbit coupling or phonons. The levels in G are iterated, while the orbitals and the screening stay r²SCAN's."], "structure": {"cell": {"a": 3.305, "c": 13.092}, "sites": [["Mo", "2c", "1/3", "2/3", 0.25], ["Se", "4f", "1/3", "2/3", 0.6234]], "relaxed_in": "r²SCAN+rVV10", "starting_structure": "a calculated one from the Materials Project"}, "values": {"band_gap_by_evGW₀_in_eV": 1.31, "least_direct_gap_by_evGW₀_in_eV": 1.81}, "notes_on_the_results": {"notes": ["Band gap by evGW₀: 1.31 eV, indirect, from Γ to a point near k = (0.18, 0.18, 0). The least direct gap is 1.81 eV, at K. Here k is in the reciprocal axes of the conventional cell.", "Between the two edge states r²SCAN gives a gap of 1.00 eV, one step of GW from it gives 1.28 and evGW₀ gives 1.31.", "One step keeps only the share Z of the correction, 0.74 at the top and 0.75 at the bottom, and iterating the levels restores part of the rest.", "Convergence: the first step is our DFT code's, extrapolated in its k-mesh and basis, with a remainder that is fitted to higher cutoffs in small cells. What the cycles add to it is VASP's, on 27 k-points with the screening cut off at 100 eV. The numerical error is about ±0.09 eV, its largest part from the first step's extrapolations."], "on_the_method": {"caveats": ["The numerical error is about ±0.09 eV, its largest part from the first step's extrapolations."], "uncertainty_of_the_calculation": {"band gap": "0.09 eV"}}}, "run_times": {"this_calculation": ["Our DFT code, G₀W₀@r²SCAN quasiparticle energies with their ground state, 5 runs (6 atoms): from 12 s (9 k-points, 349 bands, 105 eV screening cutoff) to 17 min (98 k-points, 327 bands, 100 eV screening cutoff) on 4 vCPUs, summing to 22 min.", "Our DFT code, G₀W₀@r²SCAN quasiparticle energies with their ground state (6 atoms, 243 k-points, 327 bands, 100 eV screening cutoff): 18 min on 16 vCPUs (Intel Xeon).", "Our DFT code, r²SCAN+rVV10 single point with band energies (6 atoms, 300 k-points, bands at 37 k-points): 9 s on 4 vCPUs (Intel Xeon)."]}}